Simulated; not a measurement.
{"formula": "CaAlSiO4F", "space_group": "C2/c", "property": "point defect", "of": {"defect": "Al vacancy"}, "method": {"name": "DD-RSH-CAM supercell at one k-point, with the atoms held where r²SCAN left them after a search in PBEsol, and corrected for its size", "program": "VASP 6.6.1, with our DFT code for the band gap and the permittivities, and pydefect 0.10.1 for the correction", "known_error": "This sort of defect wasn't checked systematically, but donors' levels deeper than 0.1 eV were 0.4 eV from measured ones on average, and anion vacancies' 0.2 eV."}, "notes": ["Charges from +3 to −3 were calculated, in a supercell of 80 atoms whose images lie 9.8 Å apart. There, at one mean-value k-point, away from Γ, VASP relaxed 38 defect structures with PBEsol, and then, with r²SCAN, the best at each charge that the defect held. A relaxation stops, often at its first step in the second functional, once it is predicted to gain under 4 meV more in the first or 8 meV in the second, and that gain is counted. One that runs out of steps may have up to 50 meV left. The size correction (after Kumagai and Oba) uses a static permittivity of 7.2 to 12.4 by axis.", "At a charge of −1 or above, the vacancy's holes can bond the anions around it in many ways. So further starting structures brought those anions together, or moved one towards the empty site. The most promising new structures, if any, were also relaxed in r²SCAN, and count where it finds them clearly lower. A still lower one isn't ruled out.", "Each charge's spin was chosen at a k-point that splits degenerate levels, and in PBEsol unless another came close there, so a higher one may be the true one. Only the nearest neighbours are listed, so longer bonds may be left out.", "The remaining notes are on the crystal's structure and ground state.", "The gap in r²SCAN is typically 20 to 30% too narrow, by our tests."], "caution": "Some of these results are doubtful; see the notes after them.", "structure": {"cell": {"a": 6.445, "b": 8.503, "c": 6.923, "beta": 114.81}, "sites": [["Ca", "4e", 0, 0.3356, 0.25], ["Al", "4a", 0, 0, 0], ["Si", "4e", 0, 0.6855, 0.25], ["O", "8f", 0.0981, 0.2054, 0.6113], ["O", "8f", 0.196, 0.4345, 0.9075], ["F", "4e", 0, 0.0676, 0.25]], "relaxed_in": "r²SCAN", "starting_structure": "a measured one from the Crystallography Open Database"}, "values": {"host_band_gap_eV": 9.62, "stable_charges": [1, 0, -1, -2, -3], "further_charges_may_be_stable": true, "transition_levels": [{"charges": "+1/0", "above_valence_band_eV": 2.17, "below_conduction_band_eV": 7.45}, {"charges": "0/-1", "above_valence_band_eV": 2.89, "below_conduction_band_eV": 6.73}, {"charges": "-1/-2", "above_valence_band_eV": 3.87, "below_conduction_band_eV": 5.76}, {"charges": "-2/-3", "above_valence_band_eV": 4.13, "below_conduction_band_eV": 5.49}]}, "ground_state": {"method": "r²SCAN", "program": "our DFT code", "energy_above_hull_meV_per_atom": 0, "magnetic_order": "none"}, "notes_on_the_results": {"notes": ["VASP then ran DD-RSH-CAM on six of the defect's structures and on the perfect cell, with the atoms held. Those are the states that were stable in r²SCAN or might become so, and the hybrid hasn't tested any other charge. The valence-band top is the perfect cell's highest level, moved by r²SCAN's step from its k-point to the true top, and the gap of 9.6 eV is DD-RSH-CAM's by our DFT code. DD-RSH-CAM's share of exact exchange falls from 100% at short range to 36% at long range, which is the inverse of the crystal's electronic permittivity, and is half way between at 0.3 Å.", "A hybrid can put a charge's structures and spins in another order than r²SCAN does, and tends to favour bonds between anions. So any other one that r²SCAN had relaxed was to be repeated too, if by r²SCAN's differences of energy it would come within 0.2 eV of being stable in DD-RSH-CAM, within 0.5 eV at a charge that DD-RSH-CAM hadn't yet run, or within 0.8 eV where it has more such bonds than r²SCAN's choice. That added one run, at a charge of −1. For the charge of −1, a state with one more such bond and no unpaired electron lies 0.71 eV below the first one that DD-RSH-CAM ran, and takes its place. r²SCAN had put it about as low as its own choice. Two further states at a charge of +3 and +2 were left out, since r²SCAN holds their carriers only loosely. One of them is probably stable all the same.", "As the Fermi level rises through the gap, the defect's charge seems to go from +1 to 0, then −1, then −2, then −3. (+1/0) lies 2.17 eV above the valence-band top and 7.45 eV below the conduction-band bottom. (0/−1) lies 2.89 eV above the valence-band top and 6.73 eV below the conduction-band bottom. (−1/−2) lies 3.87 eV above the valence-band top and 5.76 eV below the conduction-band bottom. (−2/−3) lies 4.13 eV above the valence-band top and 5.49 eV below the conduction-band bottom.", "Counting from the valence-band top, the study from r²SCAN's energies, in HSE06's gap of 7.3 eV, has (+1/0) at 0.83 eV; (0/−2) unsettled at 1.51 eV; (−2/−3) at 3.27 eV. That puts (+1/0) 6.44 eV and (−2/−3) 4.00 eV below HSE06's conduction-band bottom. That study's energy at a charge of −2 isn't plain r²SCAN's, whose self-interaction tends to spread a carrier. The trapped hole's energy is taken from its orbital, as calculated in the same structure without that carrier.", "At a charge of −3, its 2 nearest F (at first 1.82 Å away) move by under 0.05 Å on average, and its 4 nearest O (at first 1.87 to 1.91 Å away) move about 0.4 Å outwards. At a charge of −2, with one unpaired electron and 83% of the atoms' spin on one O, its 2 nearest F (at first 1.82 Å away) move by under 0.05 Å on average, and its 4 nearest O (at first 1.87 to 1.91 Å away) move about 0.35 Å outwards. At a charge of −1, its 2 nearest F (at first 1.82 Å away) move about 0.05 Å outwards, and its 4 nearest O (at first 1.87 to 1.91 Å away) move by up to 0.4 Å outwards and 0.1 Å inwards, and two O have formed a bond of 1.48 Å. At a charge of 0, with one unpaired electron and 75% of the atoms' spin on one O, its 2 nearest F (at first 1.82 Å away) move about 0.05 Å outwards, and its 4 nearest O (at first 1.87 to 1.91 Å away) move by up to 0.3 Å outwards and 0.1 Å inwards, and two O have formed a bond of 1.48 Å. At a charge of +1, with two unpaired electrons and 70% of the atoms' spin on one O, one O atom nearby moves 1.0 Å, and then has 1 O at 1.29 Å, while one other O atom moves 0.6 Å.", "At a charge of +1, DD-RSH-CAM leaves a force of 4.9 eV/Å, net of any in the perfect cell, on an atom, so that state might gain up to some tenths of an eV by relaxing. With self-interaction taken out, the study in r²SCAN traps a hole 3.27 eV from the valence-band top, at a charge of −2. Methods can differ by half an eV or more on such a carrier, even on one structure.", "In the study in r²SCAN, the last hole at a charge of +1 is bound hardly more deeply, if at all, than one that traps itself in the perfect crystal, which gains 0.91 eV with its self-interaction avoided. So it may belong or pass to the host, and that charge may not be stable. In our tests on nine oxides of Zn, Cd or main-group metals, DD-RSH-CAM's gap was always wider than the measured one, by 0.7 eV on average. So this gap may be too wide, and levels may lie nearer one edge or both than is given."]}, "run_times": {"this_property": ["Our DFT code, r²SCAN DFPT permittivity and Born charges with their ground state (16 atoms, 63 k-points, further k-points of its own for the field's response): 8 s on 16 vCPUs (AMD EPYC).", "Our DFT code, RPA@r²SCAN dielectric matrix at one q-point with its ground state (16 atoms, 3 k-points, 718 empty bands, 150 eV screening cutoff): 11 s on 16 vCPUs (AMD EPYC).", "Our DFT code, DD-RSH-CAM single point (16 atoms, 30 k-points): 30 s on 16 vCPUs (AMD EPYC).", "Our DFT code, r²SCAN single point (16 atoms, 63 k-points): 8 s on 4 vCPUs (AMD EPYC).", "Our DFT code, HSE06 single point (16 atoms, 30 k-points): 19 s on 16 vCPUs (AMD EPYC).", "Our DFT code, r²SCAN single point with band energies (16 atoms, 135 k-points, bands at 4 k-points): 17 s on 4 vCPUs (AMD EPYC).", "Our DFT code, r²SCAN DFPT Γ-point phonons, permittivity and Born charges with their ground state (16 atoms, 63 k-points, further k-points of its own for the field's response): 32 s on 16 vCPUs (AMD EPYC).", "pydefect, finite-size charge corrections, 56 runs: 1 to 5 s each on 4 vCPUs, summing to 2.5 min.", "Its runs, timed or not, include those on the perfect crystal, and the semilocal search for the defect's structures."]}}